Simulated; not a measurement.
{"formula": "Na4Pm3YS8", "space_group": "R-3m", "property": "band gap", "method": {"name": "HSE06, without phonons or spin–orbit coupling", "program": "our DFT code", "known_error": "In our tests on six semiconductors with 4f electrons in the core, HSE06's gap was narrower than the measured one, mostly an edge of absorption, by 0.35 eV on average and by up to 0.6."}, "notes": ["Whether the gap is direct is left open, since the calculated cell is nearly 4 copies of a smaller one, whose bands it folds together.", "Real 4f levels can lie within the gap, and absorb light below it.", "The remaining notes are on the crystal's structure and ground state.", "Pm is calculated as trivalent, with its 4f electrons held in the core, so their moment and levels are left out. Its PAW file is pslibrary's, regenerated with an added f projector that was set by agreement with VASP."], "structure": {"cell": {"a": 8.127, "c": 19.91}, "sites": [["Na", "3a", 0, 0, 0], ["Na", "9e", 0.5, 0, 0], ["Pm", "9d", 0.5, 0, 0.5], ["Y", "3b", 0, 0, 0.5], ["S", "6c", 0, 0, 0.245], ["S", "18h", 0.1637, 0.8363, 0.5773]], "relaxed_in": "r²SCAN", "starting_structure": "a calculated one from the Alexandria database"}, "values": {"band_gap_eV": 3.1, "gap_type": null, "least_direct_gap_eV": null}, "ground_state": {"method": "r²SCAN", "program": "our DFT code", "energy_above_hull_meV_per_atom": 3, "band_gap_eV": 2.56, "magnetic_order_without_4f_moments": "none"}, "run_times": {"this_property": ["Our DFT code, HSE06 single point with band energies (16 atoms, 3×3×3 k-mesh, bands at 3 k-points): 86 s on 16 vCPUs (Intel Xeon)."]}}